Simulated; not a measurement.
{"formula": "Hf3TiFe8", "space_group": "R3m", "property": "magnetic ground state among collinear orders", "method": {"name": "r²SCAN", "program": "dft", "known_error": "On metals of V to Ni other than oxides and halides in our tests, it told rightly whether a magnet has a net moment or is an antiferromagnet in 82 of 96, made strong magnets' net moments 14% too large on average, and gave moments to 13 of 22 that have no magnetic order. Its competing phases and elements may have used any of our builds. Put on one zero, their energies agreed within 0.13 meV per atom in nine of ten, but about one magnetic run in fifty ended in another state."}, "notes": ["The moments are spins alone, and a site's is that within a sphere whose radius is about 0.4 of its atom's shortest bond.", "A label such as Hf1 counts that element's sites, in the structure's order.", "The values with spin–orbit coupling rest on a further run, with no atom moved and the spins started along c. All the others leave it out.", "Moments that are too large can reverse the polarisation's sign, as they do in iron.", "r²SCAN puts the magnetic metals Cr, Fe and Co too low in energy beside many of their compounds, so one that has been made can seem unstable, most of all where that element is among its competing phases.", "In our tests r²SCAN made most magnetic metals' net moments too large, a few by over half. A weak moment can be several times too large, and even a large one may not be real."], "caution": "Some of these results are doubtful; see the notes after them.", "structure": {"cell": {"a": 4.938, "c": 24.188}, "sites": [["Hf", "3a", 0, 0, 0], ["Hf", "3a", 0, 0, 0.1262], ["Hf", "3a", 0, 0, 0.5032], ["Ti", "3a", 0, 0, 0.6269], ["Fe", "3a", 0, 0, 0.3139], ["Fe", "3a", 0, 0, 0.814], ["Fe", "9b", 0.1668, 0.8332, 0.3968], ["Fe", "9b", 0.1668, 0.8332, 0.8978]], "relaxed_in": "r²SCAN", "starting_structure": "a calculated one from the Alexandria database"}, "values": {"magnetic_order": "ferrimagnetic", "kind_of_order_is_decided_in_this_method": true, "net_moment_μB_per_formula_unit": 14.51, "magnetisation_T": 0.99, "site_moments_μB": {"Hf1": -0.52, "Hf2": -0.55, "Hf3": -0.54, "Ti": -1.17, "Fe1": 2.5, "Fe2": 2.46, "Fe3": 2.47, "Fe4": 2.49}, "spin_polarisation_at_fermi_level_percent": -5, "with_spin_orbit": {"sizes_of_spin_moments_μB": {"Hf": 0.54, "Ti": 1.19, "Fe": 2.47}, "net_spin_moment_μB_per_formula_unit": 14.37}, "without_it_on_the_same_k_points": {"sizes_of_spin_moments_μB": {"Hf": 0.54, "Ti": 1.19, "Fe": 2.47}, "net_spin_moment_μB_per_formula_unit": 14.34}, "list_of_orders": [{"order": "the ground state's order (spins opposed in none of the Fe1–Fe4 pairs at 2.46 Å, none of the Fe1–Fe3 pairs at 2.46 Å, none of the Fe2–Fe3 pairs at 2.48 Å, none of the Fe2–Fe4 pairs at 2.48 Å and all of the Fe3–Ti pairs at 2.87 Å)", "energy_meV_per_magnetic_atom": 0}, {"order": "spins opposed in none of the Fe1–Fe4 pairs at 2.46 Å, none of the Fe1–Fe3 pairs at 2.46 Å, all of the Fe2–Fe3 pairs at 2.48 Å, none of the Fe2–Fe4 pairs at 2.48 Å and all of the Fe3–Ti pairs at 2.87 Å", "energy_meV_per_magnetic_atom": 79}, {"order": "spins opposed in none of the Fe1–Fe4 pairs at 2.46 Å, none of the Fe1–Fe3 pairs at 2.46 Å, none of the Fe2–Fe3 pairs at 2.48 Å, all of the Fe2–Fe4 pairs at 2.48 Å and all of the Fe3–Ti pairs at 2.87 Å", "energy_meV_per_magnetic_atom": 82}, {"order": "spins opposed in all of the Fe1–Fe4 pairs at 2.46 Å, none of the Fe1–Fe3 pairs at 2.46 Å, none of the Fe2–Fe3 pairs at 2.48 Å and none of the Fe2–Fe4 pairs at 2.48 Å (0.1 μB on Ti)", "energy_meV_per_magnetic_atom": 92}]}, "ground_state": {"method": "r²SCAN", "program": "dft", "energy_above_hull_meV_per_atom": 1}, "notes_on_the_results": {"notes": ["By their coarse meshes of k-points, the list's energies can be several meV off.", "The polarisation is averaged over about 0.1 eV, and is negative since it favours the minority spin.", "This is the lowest state found from 59 collinear starts. The list's distances and energies, per Fe, are from rougher runs with fewer k-points, on the structure relaxed from parallel spins. Some spins of a parallel start turned over by themselves, so there is no relaxed parallel state to compare with. The list leaves out further states, from +89 up."]}}